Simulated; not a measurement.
{"formula": "CeIrSi", "space_group": "P2_13", "property": "Bader charges", "method": {"name": "r²SCAN, with Bader's analysis of the density", "program": "our DFT code", "known_error": "In our tests on over 100 crystals, our DFT code's and VASP's mean charges of an element differed by 0.01 e in the median, and by about 0.3 e at most, in perchlorates, where our DFT code's match a calculation with all the electrons."}, "notes": ["A Bader charge is not an oxidation state: in a salt it's usually smaller, and in an alloy it also counts how the atoms share the space.", "Our own script averages the atoms' charges, and gives any maximum of the density on a bond between two like atoms of a non-metal or metalloid to those atoms.", "Electrons between the atoms, as in an electride, count as an atom's unless the density has a maximum there.", "The values leave out spin–orbit coupling.", "The remaining notes are on the crystal's structure and ground state.", "r²SCAN leaves the 4f electron of trivalent Ce at the Fermi level, which can make an insulator a metal. A partly filled 4f shell has several states in r²SCAN, and a calculation can end in one that is up to 0.1 eV per atom above the lowest.", "r²SCAN can give a metal moments that are too large, or that the real one lacks, and can choose the wrong order."], "caution": "The crystal's structure or ground state is in some doubt; see the notes after the results.", "structure": {"cell": {"a": 6.344}, "sites": [["Ce", "4a", 0.1179, 0.1179, 0.1179], ["Ir", "4a", 0.8182, 0.8182, 0.8182], ["Si", "4a", 0.4103, 0.4103, 0.4103]], "relaxed_in": "r²SCAN", "starting_structure": "a measured one from the Crystallography Open Database"}, "values": {"mean_charges_e": {"Ce": 1.56, "Ir": -2.43, "Si": 0.87}, "mean_basin_volumes_Å3": {"Ce": 21.1, "Ir": 28.9, "Si": 13.8}}, "ground_state": {"method": "r²SCAN", "program": "our DFT code", "energy_above_hull_meV_per_atom": 0, "magnetic_order": "antiferromagnetic", "kind_of_order_is_decided_in_this_method": false}, "notes_on_the_results": {"notes": ["The remaining notes are on the crystal's structure and ground state.", "The magnetic order is undecided, since the lowest states are too close to rank with confidence."]}, "run_times": {"this_property": ["Our DFT code, r²SCAN single point with Bader charges (24 atoms, 216 k-points, spin-polarised): 28 min on 16 vCPUs (AMD EPYC)."]}}